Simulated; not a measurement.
{"formula": "Ta2NiP", "space_group": "P2_1/m", "property": "surface energy and work function", "of": {"face": "(1 0 -1)", "termination": "P, with Ta at 0.40 Å beneath it as cut"}, "method": {"name": "r²SCAN on a slab", "program": "dft", "known_error": "In our r²SCAN tests, work functions were 0.2 eV too low on average and up to 0.7 (37 faces of 16 crystals), and five elements' mean surface energies within 21% of measurement; compounds' are untested."}, "notes": ["The slab has no spin, so any moment that Ni would take up at the face is left out.", "The surface stress is rough: in our test on one face of a metal, it went from 0.8 to 1.9 N/m with the mesh and the thickness.", "The cut breaks 24.5 Ta–P (2.57 to 2.58 Å), 24.5 Ta–Ta (3.02 to 3.48 Å) and 8.2 Ta–Ni (2.71 Å) bonds per nm², for the two new faces together.", "The slab is bare and stoichiometric. A learned potential (PET-OMat) chose its cut and starting positions, from which r²SCAN relaxed it. A reconstruction may have been missed, and no other thickness was tried.", "The values leave out spin–orbit coupling."], "values": {"surface_energy_J_per_m2": 2.79, "work_function_eV": 4.58, "tensile_surface_stress_averaged_over_directions_N_per_m": 2.0, "outer_atoms_move_out_from_slab_middle_A": {"P": 0.02}}, "structure": {"cell": {"a": 4.991, "b": 3.481, "c": 6.984, "beta": 110.12}, "sites": [["Ta", "2e", 0.19, 0.25, 0.4242], ["Ta", "2e", 0.1949, 0.25, 0.9238], ["Ni", "2e", 0.638, 0.25, 0.7829], ["P", "2e", 0.6411, 0.25, 0.2845]], "relaxed_in": "r²SCAN", "starting_structure": "a calculated one, made by putting other elements into a structure from the Materials Project or the Crystallography Open Database and relaxing it with the learned potential PET-OMat", "slab": {"atoms": 24, "thickness_A": 13.9, "surface_cell": {"a": 3.48, "b": 7.05, "gamma": 90.0}}}, "ground_state": {"method": "r²SCAN", "program": "dft", "energy_above_hull_meV_per_atom": 0, "magnetic_order": "none"}, "run_times": {"this_property": ["The learned potential PET-OMat, first guess at the structure, which DFT may not use (8 atoms): 9 s on 4 vCPUs (Intel Xeon).", "The learned potential PET-OMat, screening and relaxations of candidate slabs, 3 runs (at most 112 atoms): from 25 s (1 face) to 2.8 min (16 faces) on 16 vCPUs (Intel Xeon), summing to 3.8 min.", "r²SCAN relaxation in a fixed cell, 3 runs (cell with vacuum): from 22 s (16 atoms, 88 k-points, 5 steps) to 66 s (24 atoms, 66 k-points, 5 steps) on 16 vCPUs (Intel Xeon), summing to 2.4 min.", "r²SCAN single point, 6 runs: from 12 s (8 atoms, 1,792 k-points) to 53 s (24 atoms, 128 k-points, cell with vacuum) on 16 vCPUs (Intel Xeon), summing to 2.9 min.", "Together these used 2.4 vCPU-hours.", "These runs were for 3 cuts of its faces together."]}}